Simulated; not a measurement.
{"formula": "MnIn2CrO6", "space_group": "P1", "property": "orbital make-up of the electronic states", "method": {"name": "r²SCAN+U (U = 1.7 eV on Mn and 1 eV on Cr), with Löwdin's projections of the states", "program": "our DFT code", "known_error": "In our tests on eleven compounds of Cr to Ni, VASP's U, which acts on other orbitals than our DFT code's, gave the d states 1 to 9 points more of the valence edge, in one made the lowest empty state another band's, and moved the d states' centre up by up to 0.4 eV and the anion's p down by up to 0.6 in the five where those were compared, while another choice of orbitals often changes a share by 10 to 60% of itself."}, "notes": ["Our DFT code projects the states on free atoms' orbitals, made orthogonal by Löwdin's method, and our own script averages over energy, so counts and shares are approximate.", "A shell's centre is the mean energy of the middle 80% of its filled states, over all its element's atoms, and its marks are the means around their 10% and 90% points. Its count includes its share of the bonds, so a formally empty shell has one too.", "What a shell has below the lowest energy that is counted, as in the 2s bands of N, O and F, is left out, so its count can be short.", "Energies are from the valence-band top, and states are counted down to −12 eV, or −17 for In 5s. A shell may have gaps between its marks, so its centre is a mean and needn't be a level. Weight in a distant band can pull a mark far out, and the centre too.", "The U lowers the filled states of the shell that it acts on and raises the empty ones, so these figures depend on its size.", "The shares of the highest filled and the lowest empty state are means over any states that are degenerate with them. Those within 0.3 eV can differ, since a flatter band nearby can outweigh that state.", "The rest of the states lies in shells that aren't named, such as most elements' outer s, or in no orbital, as between the atoms. Most metals' empty p shells aren't projected on, so their neighbours' counts and shares take in part of that weight.", "These states are calculated without spin–orbit coupling, which would split In 5p.", "The remaining notes are on the crystal's structure and ground state.", "In our tests on oxides, the gap in r²SCAN with a U missed measured ones by 0.5 eV on average, and was about as often too wide as too narrow.", "r²SCAN+U can choose the wrong magnetic order, or give one to a crystal that really has none."], "caution": "The crystal's structure or ground state is in some doubt; see the notes after the results.", "values": {"filled_shells": {"Mn 3d": {"electrons_per_atom": 4.9, "centre_eV": -3.77, "lower_mark_eV": -5.9, "upper_mark_eV": -1.1}, "In 5s": {"electrons_per_atom": 0.6, "centre_eV": -5.68, "lower_mark_eV": -6.9, "upper_mark_eV": -2.6}, "In 5p": {"electrons_per_atom": 0.7, "centre_eV": -4.2, "lower_mark_eV": -5.9, "upper_mark_eV": -2.0}, "Cr 3d": {"electrons_per_atom": 4.1, "centre_eV": -2.29, "lower_mark_eV": -5.4, "upper_mark_eV": -0.4}, "O 2p": {"electrons_per_atom": 5.0, "centre_eV": -3.36, "lower_mark_eV": -5.8, "upper_mark_eV": -1.4}}, "shares_within_0.3_eV_of_the_valence_band_top_percent": {"O 2p": 48, "Mn 3d": 28, "Cr 3d": 17, "In 5p": 1, "In 5s": 1, "the rest": 5}, "shares_within_0.3_eV_of_the_conduction_band_bottom_percent": {"Mn 3d": 47, "O 2p": 32, "Cr 3d": 11, "In 5p": 1, "In 5s": 1, "the rest": 8}, "shares_of_the_highest_filled_state_percent": {"O 2p": 55, "Mn 3d": 33, "Cr 3d": 7, "In 5p": 1, "the rest": 4}, "shares_of_the_lowest_empty_state_percent": {"Mn 3d": 42, "O 2p": 26, "Cr 3d": 22, "In 5p": 1, "In 5s": 1, "the rest": 8}}, "structure": {"cell": {"a": 5.188, "b": 5.301, "c": 5.442, "alpha": 62.46, "beta": 89.96, "gamma": 61.66}, "sites": [["Mn", "1a", 0, 0, 0], ["In", "1a", 0.2142, 0.5642, 0.6415], ["In", "1a", 0.721, 0.5556, 0.1481], ["Cr", "1a", 0.5043, 0.9905, 0.5088], ["O", "1a", 0.1333, 0.0825, 0.2853], ["O", "1a", 0.28, 0.0823, 0.7935], ["O", "1a", 0.3966, 0.4561, 0.3122], ["O", "1a", 0.6198, 0.5124, 0.7822], ["O", "1a", 0.7875, 0.8368, 0.2892], ["O", "1a", 0.881, 0.8354, 0.7958]], "relaxed_in": "r²SCAN+U (U = 1.7 eV on Mn and 1 eV on Cr)", "starting_structure": "a calculated one from the Alexandria database"}, "ground_state": {"method": "r²SCAN+U", "program": "our DFT code", "energy_above_hull_meV_per_atom": 63, "magnetic_order": "antiferromagnetic"}, "notes_on_the_results": {"notes": ["The remaining notes are on the crystal's structure and ground state.", "The electrons with a U may settle in several states, and this is the lowest that a search found in this cell."]}, "run_times": {"this_property": ["Our DFT code, r²SCAN+U single point with density of states (20 atoms, 100 k-points, 770-point k-mesh for the density of states, spin-polarised): 2.4 min on 16 vCPUs (AMD EPYC)."]}}